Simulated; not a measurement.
{"step": "MoF3* → MoF2* + F*", "face": "Mo₅Si₃(110)", "about": "Part of a network of reactions for the thermal atomic layer deposition of Mo5Si3 on itself. The slab was cut from the crystal at rev-vdW-DF2's lattice (a = 9.661, c = 4.905 Å), and is 6.8 Å thick, with its lowest 39% of atoms held and Si outermost. In rev-vdW-DF2 it had the lowest surface energy of 18 endings of 3 low-index faces that aren't polar, each in its smallest cell, at chemical potentials midway between those of the film's equilibria with its two neighbouring solids. In rev-vdW-DF2's tests of this slab with Cl, CO and an adatom, a finer k-mesh than the energies' moved an energy of adsorption by up to 0.01 eV (0.7%), a wider cell (where the site was the same) by 0.010 eV (0.5%), and more held layers by 0.11 eV (5.8%), where the percentages are of those energies' mean size.", "method": "Plane-wave PAW DFT in our DFT code. rev-vdW-DF2 made the structures and vibrations, from starts that learned potentials proposed, and r²SCAN+rVV10, optB88-vdW and RPBE are single points on those structures. optB88-vdW is close kin to rev-vdW-DF2, so their agreement shows little, and RPBE has no dispersion, so it binds large fragments too weakly. A star marks what is adsorbed. Each fragment is alone in its cell on a clean face, where a film that grows is crowded and rough. Energies are electronic, with no zero-point energy unless they say so. The slab is Mo30Si24, with its lowest 21 atoms held, in a cell of 1.01 nm² by 22.5 Å, with a dipole correction. Its k-mesh is 2×2 shifted for structures and 3×3 for energies, which are extrapolated from a Gaussian smearing of 0.2 eV. Each energy had a search for lower electronic states. rev-vdW-DF2's also tested for a magnet, and the other methods have spin only where it found one. Wavenumbers are with the slab held still, so by the reduced mass the stretch of a bond to one of its atoms is too low, by up to about half where that atom is much the lighter. Reactants and products are each at their lowest found, and apart, from runs that aren't among those timed here. Atoms count as bonded within 1.22 times the sum of their covalent radii plus 0.1 Å, and hollows of different stacking aren't told apart.", "search": "The learned potential PET-MAD began 18 scans and 40 guesses with the bonds half made, and refined the lowest, which it also tried at 24 other places. Another learned potential climbed from 32 copies of the lowest tops. DFT tried 3 of the lowest paths, and a lower one may exist. Moves between sites and conformers are taken to be faster than the step. One calculator jumped between all these structures, which is the likely cause of any warning on its trajectory's energy.", "known_errors": ["Against 15 barriers of small molecules on Ru, Rh, Ir and NiAl, derived from measurements (three are those of functionals that match molecular beams, one of them RPBE), the mean absolute error was 0.41 eV (46% of the mean size) in rev-vdW-DF2, 0.50 (55%) in r²SCAN+rVV10, 0.35 (39%) in optB88-vdW and 0.16 (18%) in RPBE. On average rev-vdW-DF2 put the 7 from the gas 0.56 eV (77%) too low, the 5 splittings on the surface 0.29 eV (31%) too low and the 3 recombinations 0.28 eV (22%) too high. In rev-vdW-DF2, 29 differences between them of over 0.2 eV (0.87 on average) were 58% off, and 86% had the right sign. So rev-vdW-DF2 missed our pass mark (0.2 eV and 25%, with differences under 50% off and 85% right in sign). RPBE met it. Trends between faces are barely tested. No measured case had a halogen, a precursor or a large ligand, or was on Mo or a silicide.", "In all 26 whole reactions that were checked against tabulated enthalpies (of metal halides, carbonyls and RuO₄), all four methods put the way from the gaseous precursor to the film too far uphill, by a mean 1.6 to 1.9 eV a molecule (47% to 57% of the mean size). Their spread doesn't show this error, and how it's shared among the steps is unknown.", "A random 162 steps were searched again on PET-MAD alone, about three times as hard and from another seed. In rev-vdW-DF2 its top was over 0.1 eV lower (about 14% of a typical barrier) in 24, and that much higher in 11. Only 10 of the lower ones were converged saddles that lead to the products, and those were at most 0.5 eV lower.", "As a test of the program alone, VASP made r²SCAN+rVV10 single points on the same structures for 1099 steps of smaller fragments without spin. Its barriers differed from our DFT code's by a mean 0.004 eV (0.6% of their mean size), and by at most 0.03."], "outcome": "The top is a saddle that was converged on DFT's forces, with a negative curvature along its mode. DFT relaxations from its two sides gave the structures before and after it. Those could stop at 0.05 eV/Å, so either may be a shelf and no true minimum.", "top_above_the_reactants_eV": {"rev-vdW-DF2": 0.21, "r²SCAN+rVV10": 0.19, "optB88-vdW": 0.19, "RPBE": 0.17, "range": "0.04 eV, 21% of their mean size (0.02 eV without RPBE)"}, "reaction_energy_eV": {"rev-vdW-DF2": -0.34, "r²SCAN+rVV10": -0.32, "optB88-vdW": -0.32, "RPBE": -0.53, "range": "0.21 eV, 56% of their mean size (0.02 eV without RPBE)", "signs": "agree"}, "rates": {"about": "By transition-state theory, at kT/h over the highest in free energy of the top and the two sides, with no tunnelling, diffusion or count of equivalent paths. Where two fragments meet, a constant is per site, and is to be multiplied by both coverages. The adsorbate's atoms vibrate harmonically on a rigid slab, with imaginary modes and those under 50 cm⁻¹ raised to that, which understates the entropy of what is loosely bound.", "°C": [200, 300, 400], "forward": {"rev-vdW-DF2_zero_point_change_to_the_top_eV": -0.02, "rev-vdW-DF2_prefactor_over_the_top_at_300_°C_per_s": "7.9e+12", "log10_rate_constant_per_s": {"rev-vdW-DF2": [10.9, 11.3, 11.6], "r²SCAN+rVV10": [11.1, 11.4, 11.7], "optB88-vdW": [11.1, 11.4, 11.7], "RPBE": [11.3, 11.6, 11.8], "range": [0.4, 0.3, 0.2], "range_without_RPBE": [0.2, 0.1, 0.1]}}, "backward": {"rev-vdW-DF2_zero_point_change_to_the_top_eV": -0.01, "rev-vdW-DF2_prefactor_over_the_top_at_300_°C_per_s": "1.9e+12", "log10_rate_constant_per_s": {"rev-vdW-DF2": [6.5, 7.5, 8.2], "r²SCAN+rVV10": [6.9, 7.9, 8.5], "optB88-vdW": [6.9, 7.8, 8.5], "RPBE": [4.9, 6.2, 7.1], "range": [2.0, 1.7, 1.4], "range_without_RPBE": [0.4, 0.4, 0.3]}}}, "in_rev-vdW-DF2": {"apart": {"MoF3*": "Mo to 3 Mo and 3 Si; F to 1 Mo (×2)", "MoF2*": "Mo to 3 Mo and 3 Si; F to 1 Mo", "F*": "F to 1 Si"}, "along_the_path": {"before": {"eV_against_the_top_on_the_structures_mesh": -0.18, "parting_Mo1–F2_Å": 2.1, "bonded": "Mo to 3 Mo and 3 Si; F to 1 Mo (×2)"}, "top": {"eV_against_the_top_on_the_structures_mesh": 0.0, "parting_Mo1–F2_Å": 2.38, "bonded": "Mo to 3 Mo and 3 Si; F to 1 Mo (×2)"}, "after": {"eV_against_the_top_on_the_structures_mesh": -0.33, "parting_Mo1–F2_Å": 3.14, "bonded": "Mo to 3 Mo and 3 Si; F to 2 Mo; F to 1 Mo"}}, "at_the_top": {"bonds_to_the_slab_Å": {"Mo1–Si(s)": [2.43, 2.52, 2.53], "Mo1–Mo(s)": [2.96, 3.09, 3.1], "F2–Mo(s)": [2.09], "F4–Mo(s)": [2.14]}, "own_bonds_Å": {"Mo1–F2": 2.38, "Mo1–F3": 1.88, "Mo1–F4": 2.1}, "bader_charge_e": -0.82, "bader_charges_e": {"Mo1": 1.13, "F2": -0.69, "F3": -0.59, "F4": -0.67}, "work_function_eV": {"clean": 4.92, "with_it": 5.55}, "d_band_centre_of_the_bonded_atoms_when_clean_eV": -0.35, "largest_move_of_a_slab_atom_Å": 0.18, "wavenumbers_cm-1": "161i 75 97 144 177 180 188 225 310 400 405 628", "structure_Å": "Mo1 0.00 0.00 0.87; F2 0.86 -2.23 0.89; F3 -0.20 -0.47 2.68; F4 -1.82 1.00 1.20; Mo(s) 0.71 0.71 -2.06; Si(s) -1.04 -1.08 -1.04; Mo(s) -1.86 1.52 -0.87; Mo(s) 1.73 -1.79 -0.95; Si(s) 2.31 0.66 0.09; Si(s) 0.57 2.33 0.06"}}, "run_times": ["a search for a fragment's poses with the learned potential PET-MAD (58 atoms): 572 s on 16 vCPUs (Intel Xeon).", "a search for a step's saddles with the learned potential PET-MAD (58 atoms): 494 s on 16 vCPUs (AMD EPYC).", "rev-vdW-DF2 search for a saddle and its ends in our DFT code, with the learned potential PET-MAD choosing the steps, 2 runs (58 atoms): 357 to 492 s each on 16 vCPUs (AMD EPYC, Intel Xeon).", "rev-vdW-DF2 relaxation of a slab in our DFT code (54 atoms): 20 s on 16 vCPUs (AMD EPYC).", "rev-vdW-DF2 single point on a slab in our DFT code, with a search for lower electronic states, 3 runs (54 to 58 atoms): 14 to 659 s each on 16 vCPUs (AMD EPYC, Intel Xeon).", "r²SCAN+rVV10 single point on a slab in our DFT code, with a search for lower electronic states, 2 runs (54 to 58 atoms): 105 to 208 s each on 16 vCPUs (AMD EPYC, Intel Xeon).", "optB88-vdW single point on a slab in our DFT code, with a search for lower electronic states, 2 runs (54 to 58 atoms): 19 to 78 s each on 16 vCPUs (AMD EPYC).", "RPBE single point on a slab in our DFT code, with a search for lower electronic states, 2 runs (54 to 58 atoms): 16 to 22 s each on 16 vCPUs (AMD EPYC).", "searches for saddles and their ends with a learned potential, and not DFT (58 atoms): 31 s on one shared H100.", "rev-vdW-DF2 force constants of an adsorbate by finite differences in our DFT code (58 atoms): 205 s on 16 vCPUs (AMD EPYC)."]}